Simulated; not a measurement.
{"formula": "Li2HfO3", "space_group": "C2/c", "property": "point defect", "of": {"defect": "Al on Hf's site"}, "method": {"name": "r²SCAN supercell at one k-point, searched from several starting structures in PBEsol, relaxed in VASP, given its energies by single points in our DFT code, corrected for its size, and set against HSE06's band edges", "program": "VASP 6.6.1 for the supercells' structures, with our DFT code for their energies, our DFT code for the band edges and the permittivity, and pydefect 0.10.1 for the correction", "known_error": "Twenty-four acceptors' levels were 0.26 eV from measured ones on average, and mostly too deep, and localised holes were up to 0.8 eV too deep; formation energies were 0.5 eV off for Schottky and Frenkel pairs, nearly all in halides, and a like calculation of neutral oxygen vacancies was 0.8 eV off. All those tests but the oxygen vacancies' had VASP's energies for the supercells, and not our DFT code's. The cells weren't relaxed again in our DFT code, which would usually change the energies only slightly. A capture's relaxation and emission peak are more sensitive to that."}, "notes": ["Charges from +3 to −1 were calculated, in a supercell of 96 atoms whose images lie 10.7 Å apart. There, at one mean-value k-point, away from Γ, VASP relaxed 17 defect structures with PBEsol, and then, with r²SCAN, the best at each charge that the defect held. A relaxation stops, often at its first step in the second functional, once it is predicted to gain under 4 meV more in the first or 8 meV in the second, and that gain is counted. One that runs out of steps may have up to 50 meV left. The size correction (after Kumagai and Oba) uses a static permittivity of 19 to 47 by axis.", "The remaining notes are on the crystal's structure and ground state.", "The gap in r²SCAN is typically 20 to 30% too narrow, by our tests."], "caution": "Some of these results are doubtful; see the notes after them.", "values": {"host_band_gap_eV": 6.02, "stable_charges": null, "transition_levels": [{"charges": "+2/+1", "above_valence_band_eV": null, "below_conduction_band_eV": null}, {"charges": "+1/0", "above_valence_band_eV": null, "below_conduction_band_eV": null}, {"charges": "0/-1", "above_valence_band_eV": 1.45, "below_conduction_band_eV": 4.57, "kind": "hole localised at the defect"}], "formation_energy_with_fermi_level_at_valence_band_top_eV": {"+2": null, "+1": null, "0": 1.47, "-1": 2.92}, "formation_energy_with_fermi_level_in_mid_gap_eV": -0.09, "growth_for_these_energies": {"favours_the_defect": "most", "chemical_potentials_from_elements_at_0_K_eV": {"Al": -7.11, "Hf": -9.62}, "in_equilibrium_with": ["O₂ gas at 1000 K and 1 bar", "solid Li₆Hf₂O₇ from the Materials Project", "solid LiAlO₂ from the Materials Project"]}, "unpaired_electrons": {"+2": null, "+1": null, "0": 1, "-1": 0}, "capture_of_a_carrier": {"charge_before": 0, "captures": "electron", "zero_phonon_line_eV": 4.57, "relaxation_energy_eV": 1.88, "mean_phonon_energy_meV": 60, "huang_rhys_factor": 31.3, "classical_barrier_to_nonradiative_capture_eV": 0.96, "emission_peak_if_radiative_eV": 2.69, "emission_width_at_300_K_eV": 0.87}}, "structure": {"cell": {"a": 5.363, "b": 8.967, "c": 5.359, "beta": 112.29}, "sites": [["Li", "4e", 0, 0.2407, 0.25], ["Li", "4e", 0, 0.9249, 0.25], ["Hf", "4e", 0, 0.5913, 0.25], ["O", "4c", 0.25, 0.25, 0], ["O", "8f", 0.2298, 0.4243, 0.5135]], "relaxed_in": "r²SCAN", "starting_structure": "a calculated one from the Materials Cloud three-dimensional crystals database, as copied in the data set Massive Atomic Diversity"}, "ground_state": {"method": "r²SCAN", "program": "our DFT code", "energy_above_hull_meV_per_atom": 0, "magnetic_order": "none"}, "notes_on_the_results": {"notes": ["Aligned by the mean electrostatic potential, HSE06's valence-band top lies 0.75 eV below r²SCAN's, and its conduction-band bottom 0.30 eV above r²SCAN's, whose gap is 4.97 eV with the supercell's settings. These values leave out spin–orbit coupling, which narrows the ground state's gap by 0.02 eV. Unless it is said below, a deep level stays put while those edges move, so its depth changes by that edge's shift.", "The formation energies and levels are from single points in our DFT code with r²SCAN, at the same k-point, on the structures that VASP relaxed: the perfect cell's and the defect's at charges of +3, +2, +1, 0 and −1, and also as the trapped hole distorts it. The elements' energies are our DFT code's too, as the chemical potentials are. The structures, the spins, the orbitals that decide which states count and the relaxation that follows a capture are VASP's. So are r²SCAN's own gap and band edges above, and the energy by which the perfect crystal traps a carrier, which therefore compares only roughly with the energies here.", "At the level (0/−1) the hole is localised on a pair of O that were 2.64 Å apart. Its energy is taken from the orbital that it empties, in the distorted cell with that orbital filled, since r²SCAN would spread it out, and moves with the valence-band top from r²SCAN to HSE06.", "At a charge of −1, it has 6 O at 1.90 to 2.02 Å, where Hf had 6 O at 2.06 to 2.11 Å. At a charge of +2, with one unpaired electron and 64% of the atoms' spin on two O, it has 6 O at 1.81 to 1.97 Å, where Hf had 6 O at 2.06 to 2.11 Å, and lies 0.4 Å off the site, and 2 O atoms have moved 0.8 Å off their sites, and two O have formed a bond of 1.42 Å. At a charge of 0 the defect has the localised hole. It is shared by two O, which close from 2.64 to 2.27 Å and hold 46% and 43% of its orbital.", "At a charge of 0 the defect can capture an electron from the conduction-band bottom, which frees 4.57 eV. The atoms then move, by 3.4 amu^½ Å in mass-weighted distance, and give 1.88 eV to phonons, so the emission peaks at 2.69 eV. Of that relaxation, 0.47 eV is the correction for the cell's size, mostly for the ions' polarisation beyond it. The motion and its forces are only those within the cell. By the forces that set off that motion, the phonons' mean energy is 60 meV, and so the Huang–Rhys factor is 31. That makes the band 0.79 eV wide at half its height in the cold, and 0.87 eV at 300 K. The two states' parabolas cross 0.96 eV up, which is the classical barrier to capture without light. Any error in HSE06's gap passes into these energies. Stiff modes rule the phonons' mean energy, so the Huang–Rhys factor is a lower bound. The electron is taken from its band's edge, though by this method it first traps itself in this crystal, by 0.32 eV, which would lower the zero-phonon line by as much. In our tests in GaN, this method's emission peaks were 0.15 to 0.9 eV too low.", "A state at a charge of +3 isn't counted, since this method can't put a further, loosely held hole on the same footing as the trapped first one.", "The closed shell at a charge of +1 came out unstable beside a stable open one, from whose structure it wasn't started. So a lower form or spin of it may have been missed, and its energy and levels aren't settled. By this method a hole also traps itself in the perfect crystal, by 0.77 eV, so no more than the rest of its depth binds it to the defect.", "O₂ is taken as no richer than at 1000 K and 1 bar, and all else is at 0 K. With the Fermi level less than 3.10 eV below the conduction-band bottom its energy is below zero, so it would form until it had pushed the Fermi level back.", "Its structure at a charge of +1 isn't described here, and may differ by bonds that are broken or made. Only the nearest neighbours are listed, so longer bonds may be left out. HSE06 often makes so wide a gap too narrow, by a few tenths of an eV or, in the widest, by over 2 eV, so levels may lie further from one edge or both than is given, and one just inside the true gap may be missed. The edges' error also passes into the formation energies of charged states, and of those with a shallow or localised carrier.", "With two or more holes, this defect may have a lower structure than the search found, since two O atoms can then bond, and not every pair was tried. So the values that this is likeliest to change aren't given, and the others are for the structures that were found."]}, "run_times": {"this_property": ["Our DFT code, r²SCAN single point, 8 runs: from 6 s (12 atoms, 84 k-points) to 2.2 min (96 atoms, 1 k-point, spin-polarised) on 4 vCPUs (Intel Xeon), summing to 9.7 min.", "Our DFT code, HSE06 single point with band energies (12 atoms, 60 k-points, bands at 3 k-points): 42 s on 16 vCPUs (Intel Xeon).", "Our DFT code, r²SCAN single point with band energies (12 atoms, 180 k-points, bands at 4 k-points): 26 s on 4 vCPUs (Intel Xeon 6975P-C).", "Our DFT code, r²SCAN DFPT Γ-point phonons, permittivity and Born charges with their ground state (12 atoms, 84 k-points, further k-points of its own for the field's response): 33 s on 4 vCPUs (AMD EPYC 9R45).", "pydefect, finite-size charge corrections, 25 runs: 2 to 6 s each on 4 vCPUs, summing to 75 s.", "Our DFT code, r²SCAN single point with band energies (12 atoms, 180 k-points, bands at 18 k-points): 27 s on 4 vCPUs (Intel Xeon).", "Its runs, timed or not, include those on the perfect crystal, and any on an element, but not those behind its hull of competing phases."]}}